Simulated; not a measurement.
{"formula": "SrMn2As2", "space_group": "P-3m1", "property": "sound speeds, the Debye temperature, and rough estimates of the thermal conductivity", "method": {"name": "Christoffel's equation for sound, starting from the crystal as relaxed in MS2", "program": "VASP 6.6.1", "run_in": "MS2", "by_quantity": ["Debye temperature, longitudinal speed of sound, transverse speed of sound: MS2, from the elastic constants"], "in_general": "The elastic constants, from strained cells in the ground state's own method, give the speeds and the Debye temperature. Cahill's model gives the conductivity of a glass, and Slack's formula a rough one for the crystal, with no scattering calculated and the anharmonicity guessed from Poisson's ratio. In our test on 51 measured crystals, with r²SCAN's elastic constants, Slack's was typically off by a factor of 2.6, either way. The ground state's own program gives the stresses. Our own scripts fit the elastic constants to them, and apply the published formulas."}, "structure": {"cell": {"a": 4.242, "c": 7.241}, "sites": [["Sr", "1a", 0, 0, 0], ["Mn", "2d", "1/3", "2/3", 0.3856], ["As", "2d", "1/3", "2/3", 0.7274]], "relaxed_in": "MS2", "starting_structure": "a calculated one from the Materials Project"}, "values": {"longitudinal_sound_speed_of_a_polycrystal_in_km/s": 4.57, "shear_sound_speed_of_a_polycrystal_in_km/s": 2.72, "Debye_mean_of_the_sound_speeds_in_km/s": 2.99, "highest_sound_speed_in_any_direction_in_km/s": 4.88, "lowest_sound_speed_in_any_direction_in_km/s": 2.34, "acoustic_impedance_of_a_polycrystal_in_MRayl": 23.3, "Debye_temperature_from_the_elastic_constants_in_K": 315, "least_lattice_thermal_conductivity_at_300_K_by_Cahill's_model_in_W/(m_K)": 0.65, "lattice_thermal_conductivity_at_300_K_by_Slack's_formula_in_W/(m_K)": 11.7}, "notes_on_the_results": {"notes": ["Sound, from the elastic constants by VASP's MS2: in a polycrystal 4.57 km/s lengthwise and 2.72 in shear, from a bulk modulus of 56.3 GPa, a shear modulus of 37.7 GPa and a density of 5.11 g/cm³. Its acoustic impedance is 23.3 MRayl.", "The three waves' speeds in km/s are 4.54, 3.09 and 2.34 along a; 4.67, 2.83 and 2.83 along c. Over all directions they range from 2.34 to 4.88.", "Debye temperature: 315 K, from a mean speed of 2.99 km/s, which is over the single crystal's directions and weights the slowest waves most.", "Cahill's model gives 0.65 W/(m K) at 300 K for the conductivity that its lattice would have as a glass, which is roughly the least that it could have.", "Slack's formula gives 12 W/(m K) at 300 K, for 5 atoms in the primitive cell and a Grüneisen parameter of 1.39, which is only guessed from Poisson's ratio, 0.23. No scattering of phonons was calculated."]}, "run_times": {"this_calculation": ["The learned potential PET-OMat, finite-difference Hessian to precondition DFT's relaxation, 5 runs (5 atoms): 17 to 19 s each on 4 vCPUs (Intel Xeon), summing to 92 s.", "VASP, MS2 relaxation in a fixed cell for the elastic constants, 5 runs (5 atoms, 2,560 k-points, spin-polarised): from 19 min (4 steps) to 2.7 h (7 steps) on 32 vCPUs (AMD EPYC), summing to 8.9 h.", "Together these used 284 vCPU-hours."]}}